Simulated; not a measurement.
{"formula": "Ba2GeTe5", "space_group": "Cm", "property": "effective masses", "method": {"name": "r²SCAN+rVV10 without spin–orbit coupling or phonons, as the bare bands' conductivity masses, averaged over each edge's carriers at 300 K", "program": "The DFT code and BoltzTraP2 26.3.1"}, "notes": ["A carrier's mass is the harmonic mean over directions.", "The distance to the next band is the least at one k-point, among the states within 0.1 eV of the edge.", "Spin–orbit coupling on its heavy atoms can change the masses markedly.", "Coordinates of k are in the reciprocal axes of the conventional cell."], "caution": "Some of these results are doubtful; see the notes after them.", "structure": {"cell": {"a": 8.946, "b": 11.41, "c": 7.585, "beta": 128.61}, "sites": [["Ba", "4b", 0, 0.2466, 0], ["Ge", "2a", 0.1248, 0, 0.6368], ["Te", "2a", 0.3028, 0, 0.0665], ["Te", "2a", 0.3904, 0, 0.5703], ["Te", "2a", 0.7367, 0, -0.0049], ["Te", "4b", 0.4813, 0.2909, 0.5161]], "relaxed_in": "r²SCAN+rVV10", "starting_structure": "a calculated one from the Alexandria database"}, "values": {"electron_mass_mₑ": 0.34, "electron_masses_by_direction_mₑ": {"along b": 0.26, "at 3° from the normal to the ab plane": 0.27, "at 3° from a": 0.81}, "electron_density_of_states_mass_mₑ": 0.62, "effective_density_of_conduction_states_at_300_K_per_cm3": 1.2e+19, "conduction_bottom_at": "near k = (0.55, 0, −0.17)", "distance_to_the_next_conduction_band_eV": 0.6, "hole_mass_mₑ": 0.28, "hole_masses_by_direction_mₑ": {"along b": 0.12, "at 4° from a": 0.63, "at 4° from the normal to the ab plane": 4.0}, "hole_density_of_states_mass_mₑ": 0.64, "effective_density_of_valence_states_at_300_K_per_cm3": 1.3e+19, "valence_top_at": "zone-boundary point k = (0, 0, 0.5)", "distance_to_the_next_valence_band_eV": 0.7}, "ground_state": {"method": "r²SCAN+rVV10", "program": "dft", "energy_above_hull_meV_per_atom": 90, "magnetic_order": "none"}, "notes_on_the_results": {"notes": ["The gap of these bands, 0.31 eV, is well under HSE06's with spin–orbit coupling, 0.61, so a light band's mass is probably too light.", "The remaining notes are on the crystal's structure and ground state.", "The crystal lies 90 meV per atom above another structure of this formula, one built by analogy with a form of Ba₂SnTe₅, in space group Pnma.", "In r²SCAN+rVV10, a gap as narrow as this crystal's is often half the real one, or less."], "on_the_method": {"known_error": "These bands' gap is far from HSE06's, which our tests don't cover, and a light band's mass can then be off by a factor of two or more."}}, "run_times": {"this_property": ["r²SCAN+rVV10 single point with band energies, 6 runs (8 atoms, 72 k-points): from 11 s (bands at 56 k-points) to 29 s (bands at 320 k-points) on 16 vCPUs (AMD EPYC), summing to 2.1 min.", "r²SCAN+rVV10 single point with band energies (8 atoms, 72 k-points, bands at 1 k-point): 11 s on 4 vCPUs (AMD EPYC).", "BoltzTraP2, band interpolation and Boltzmann transport (8 atoms, 2 bands, 705 irreducible k-points): 23 s on 4 vCPUs (AMD EPYC).", "Together these used 36 vCPU-minutes."]}}